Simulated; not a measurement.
{"formula": "Sr9In3O2", "space_group": "P-3m1", "property": "surface energy and work function", "of": {"face": "(1 0 -1 0)", "termination": "half a plane of Sr, with Sr at 0.99 Å beneath it as cut"}, "method": {"name": "r²SCAN on a slab", "program": "dft", "known_error": "In our r²SCAN tests on four faces of Fe and Ni, work functions were 0.25 to 1.0 eV too low, and Fe's mean surface energy matched measurement; other magnets' are untested."}, "notes": ["The slab was started in the crystal's magnetic order, and no other was tried at the face.", "The surface stress is rough: in our test on one face of a metal, it went from 0.8 to 1.9 N/m with the mesh and the thickness.", "The cut leaves half of one plane on each side, and a face that ends in a whole plane can have very different values.", "The cut breaks 14.6 Sr–In (3.73 to 3.76 Å) and 5.8 Sr–O (2.52 to 2.63 Å) bonds per nm², for the two new faces together.", "The slab is bare and stoichiometric. A learned potential (PET-OMat) chose its cut and starting positions, from which r²SCAN relaxed it, with its middle held. A reconstruction may have been missed, and no other thickness was tried.", "The remaining notes are on the crystal's structure and ground state.", "r²SCAN can give a metal moments that are too large, or that the real one lacks, and can choose the wrong order."], "caution": "Some of these results are doubtful; see the notes after them.", "structure": {"cell": {"a": 7.467, "c": 9.16}, "sites": [["Sr", "3e", 0.5, 0, 0], ["Sr", "6i", 0.1735, 0.8265, 0.3228], ["In", "1a", 0, 0, 0], ["In", "2d", "1/3", "2/3", 0.6641], ["O", "2d", "1/3", "2/3", 0.1649]], "relaxed_in": "r²SCAN", "starting_structure": "a calculated one from the Alexandria database", "slab": {"atoms": 56, "thickness_A": 12.9, "surface_cell": {"a": 7.47, "b": 18.32, "gamma": 90.0}}}, "values": {"surface_energy_J_per_m2": 0.53, "work_function_eV": 2.63, "tensile_surface_stress_averaged_over_directions_N_per_m": 0.6, "outer_atoms_move_out_from_slab_middle_A": {"Sr": 0.41}}, "ground_state": {"method": "r²SCAN", "program": "dft", "energy_above_hull_meV_per_atom": 29, "magnetic_order": "antiferromagnetic"}, "notes_on_the_results": {"notes": ["Relaxing moves Sr atoms by up to 1.9 Å, so the values are of a face that has rearranged, and may no longer end as it was cut."]}, "run_times": {"this_property": ["The learned potential PET-OMat, first guess at the structure, which DFT may not use (28 atoms): 8 s on 4 vCPUs (AMD EPYC).", "The learned potential PET-OMat, screening and relaxations of candidate slabs, 4 runs: from 92 s (at most 96 atoms, 1 face) to 6.3 min (at most 96 atoms, 10 faces) on 16 vCPUs (AMD EPYC), summing to 14 min.", "r²SCAN relaxation in a fixed cell, 3 runs (spin-polarised, cell with vacuum): from 2.2 min (28 atoms, 25 k-points, 4 steps) to 8.2 min (56 atoms, 10 k-points, 4 steps) on 16 vCPUs (Intel Xeon), summing to 17 min.", "r²SCAN single point, 4 runs (spin-polarised): from 2.7 min (28 atoms, 64 k-points, cell with vacuum) to 11 min (56 atoms, 24 k-points, cell with vacuum) on 16 vCPUs (Intel Xeon), summing to 29 min.", "r²SCAN single point, 2 runs (28 atoms, spin-polarised): 5 s (256 k-points) and 11 s (264 k-points) on one H100 GPU.", "Together these used 16 vCPU-hours and 16 s of an H100.", "These runs were for 3 cuts of its faces together."]}}